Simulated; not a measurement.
{"formula": "Be2GeSiP4", "space_group": "I-4", "property": "Pockels effect", "method": {"name": "r²SCAN perturbation theory for χ⁽²⁾, the Raman tensors, the Born charges and the vibrations at Γ, in a clamped cell at 0 K and at low optical frequency", "program": "The DFT code, with our own scripts for combining those by Veithen, Gonze and Ghosez's formula", "known_error": "In our tests on three crystals whose gaps in r²SCAN are under 1.5 eV, CdSe's r was 0.9 times the measured one, GaAs's 1.4 times, and CuCl's had the wrong sign."}, "notes": ["r is in Voigt's notation, with x, y and z along a, b and c. Symmetry gives the entries that aren't listed, and all change sign in the inverted crystal.", "Each largest value is over all polarisations of the light and directions of the field. The field's sense, which isn't given, is the one that makes r positive, and its parts' signs follow that.", "A field E changes the refractive index n by −n³rE/2."], "structure": {"cell": {"a": 5.151, "c": 10.295}, "sites": [["Be", "2a", 0, 0, 0], ["Be", "2c", 0, 0.5, 0.25], ["Ge", "2b", 0, 0, 0.5], ["Si", "2d", 0, 0.5, 0.75], ["P", "8g", 0.2306, 0.2437, 0.1274]], "relaxed_in": "r²SCAN", "starting_structure": "a calculated one from the Open Quantum Materials Database"}, "values": {"largest_r_pm_per_V": 1.17, "largest_n3r_pm_per_V": 32.4, "largest_n3r_over_the_permittivity_along_the_field_pm_per_V": 3.13, "of_the_largest_r": {"light_polarised": "at θ = 58° from z and φ = 45° from x", "field": "at θ = 48° from z and φ = 47° from x", "electrons_part_pm_per_V": 1.46, "ions_part_pm_per_V": -0.29, "clamped_permittivity_along_the_field": 10.4, "vibrations_that_give_most": [{"frequency_cm-1": 579, "part_pm_per_V": -0.26, "kinetic_energy": "77% on Be and 21% on P"}, {"frequency_cm-1": 203, "part_pm_per_V": 0.12, "kinetic_energy": "48% on Ge, 38% on P and 11% on Be"}, {"frequency_cm-1": 244, "part_pm_per_V": 0.12, "kinetic_energy": "74% on P and 11% on Be"}]}, "r_pm_per_V": {"r63": -1.08, "r41": -0.98, "r51": 0.03, "r13": -0.01}, "electrons_parts_pm_per_V": {"r63": -1.28, "r41": -1.27, "r51": 0.05, "r13": 0.05}, "ions_parts_pm_per_V": {"r63": 0.2, "r41": 0.3, "r51": -0.02, "r13": -0.06}, "refractive_indices_for_light_polarised": {"across c": 3.022, "along c": 3.029}}, "ground_state": {"method": "r²SCAN", "program": "dft", "energy_above_hull_meV_per_atom": 0, "magnetic_order": "none"}, "notes_on_the_results": {"notes": ["The electrons' response keeps r²SCAN's own gap, which is about 1.2 eV on its k-mesh, though a mesh can miss the band edges. The cell is clamped, as above its acoustic resonances, so the part that a piezoelectric strain adds is left out.", "The product n³r is largest for about the same light and field as r.", "The ratio of n³r to the clamped permittivity along the field is largest for about the same light and field as r.", "The remaining notes are on the crystal's structure and ground state.", "At its size, the gap in r²SCAN is typically 20 to 40% too narrow, by our tests, and can be under half the real one."]}, "run_times": {"this_property": ["r²SCAN DFPT Raman tensors and χ⁽²⁾ with their ground state (8 atoms, 5×5×5 k-mesh, 640-point k-mesh for the field's response in a reduced basis): 8.8 min on 16 vCPUs (AMD EPYC).", "r²SCAN DFPT Γ-point phonons, permittivity and Born charges with their ground state (8 atoms, 128 k-points, 128-point k-mesh for the field's response in a reduced basis): 1.8 min on 16 vCPUs (AMD EPYC).", "Together these used 2.8 vCPU-hours."]}}